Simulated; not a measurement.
{"material": "amorphous PrTaO₄ on GaN", "family": "amorphous insulators on GaN and silicon carbide", "design": {"channel": "GaN", "host": "Pr", "guest": "Ta", "share": 0.5, "nitrogen": 0}, "what": "one cell of amorphous PrTaO₄", "formula": "Pr16Ta16O64", "method": "Quenched from the melt with the learned potential PET-MAD, which also gave the vibrations, and relaxed with its cell in r²SCAN (our DFT code). The gap with vibrations is from one snapshot, so its difference from the gap at rest is noisy. A gap is at Γ. It passes over one filled level for every 20 anions, and up to as many empty ones that are spread over fewer than ten atoms. The optical permittivity is from r²SCAN in VASP.", "check_against_measurements": {"summary": "Barriers for holes were compared with 18 photoemission values from three groups, mostly of simple oxides on GaN. A change of insulator within one group's values was 0.63 eV off, against 1.03 eV for predicting no change, but among the metal oxides alone it was hardly better than predicting no change. Barriers for electrons failed the same check (1.6 eV off, no better than no change), and oxynitrides, the interface's own dipole and the other properties are unchecked.", "properties": {"barrier for holes": {"bar": "missed, with an error in a change of 0.63 eV, where 0.5 was allowed and predicting no change gives 1.03", "least_change_taken_as_resolved": "0.65 eV"}}, "failed": {"barrier for electrons": "an error in a change of 1.63 eV, against a bar of 0.50 and 1.60 for predicting no change"}}, "known_limit": "Against 12 measured cases on GaN and SiC, ten of this method's conduction edges were within about 0.8 eV, as often high as low. MgO's was about 3 eV too low, and that of an oxide of Al and Ti 1.5 eV too high. So a change in the barrier for electrons between insulators was no better than predicting none. Where our DFT code holds a lanthanide's 4f shell in the core, it uses pslibrary's PAW files with an added f projector. That projector was set by agreement with VASP, so a repeat in VASP isn't wholly independent.", "caveats": ["The learned potential treated Pr as La. DFT has Pr with its 4f shell in the core, so the edges leave out any 4f levels.", "By our own rule, a cell is partly crystallised if its cations' strongest Bragg peak is over half a perfect crystal's. Glassy ones have 0.15 to 0.4 of it, and some lie between.", "The hybrid's gaps of these glasses can miss those of real films by about 2 eV either way. Silica's is 9.9 eV against a measured 8.9 (Afanas'ev and Stesmans, 2000), and MgO's barriers on GaN are 2.3 eV for holes and 0.1 for electrons, against a measured 1.2 and 2.8 (Supardan and colleagues, 2019)."], "quench_ps": 14.1, "partly_crystallised": false, "density_g_cm3": 7.159, "optical_permittivity_zz": 3.972, "gap_ev": {"r2scan": 4.343, "hse06": 5.412, "dielectric_dependent_pbe0": 6.197, "dielectric_dependent_pbe0_with_vibrations": 6.022}, "cations": {"Pr": {"anions_around": 7.5, "median_bond_angstrom": 2.484}, "Ta": {"anions_around": 5.5, "median_bond_angstrom": 1.948}}, "largest_force_left_ev_angstrom": 0.048, "structure_from_learned_potential": {"lattice_angstrom": [[11.264, 0.0, 0.0], [0.0, 11.264, 0.0], [0.0, 0.0, 11.264]], "sites_fractional": [["O", 0.4782, 0.9683, 0.6291], ["Pr", 0.6387, 0.0528, 0.5255], ["O", 0.0386, 0.1469, 0.587], ["O", 0.1764, 0.6803, 0.0916], ["Ta", 0.9499, 0.7962, 0.995], ["O", 0.0036, 0.6667, 0.8989], ["O", 0.6911, 0.3459, 0.8608], ["Ta", 0.1149, 0.5388, 0.1586], ["O", 0.2674, 0.8168, 0.605], ["O", 0.4917, 0.699, 0.6354], ["O", 0.3554, 0.3308, 0.3003], ["O", 0.6097, 0.1671, 0.7205], ["O", 0.2967, 0.9569, 0.824], ["O", 0.9543, 0.2747, 0.9909], ["Pr", 0.0523, 0.5684, 0.488], ["Pr", 0.6092, 0.3639, 0.3835], ["O", 0.9699, 0.477, 0.108], ["O", 0.4583, 0.1239, 0.2665], ["Ta", 0.3432, 0.1794, 0.409], ["O", 0.8047, 0.7894, 0.3211], ["O", 0.8243, 0.9886, 0.5818], ["O", 0.5756, 0.2325, 0.0991], ["Ta", 0.4258, 0.829, 0.5595], ["Ta", 0.3282, 0.4985, 0.35], ["Pr", 0.1765, 0.777, 0.8054], ["O", 0.319, 0.0241, 0.4682], ["O", 0.6948, 0.1703, 0.3464], ["O", 0.6503, 0.5146, 0.665], ["O", 0.7557, 0.772, 0.7123], ["O", 0.0287, 0.789, 0.4615], ["O", 0.2114, 0.1326, 0.2877], ["O", 0.4169, 0.7905, 0.0041], ["Ta", 0.0869, 0.0528, 0.2149], ["Pr", 0.3403, 0.2202, 0.0987], ["O", 0.9999, 0.658, 0.2661], ["Ta", 0.8773, 0.2841, 0.1415], ["O", 0.4565, 0.4765, 0.4564], ["O", 0.5897, 0.4607, 0.1944], ["Ta", 0.4116, 0.9576, 0.9423], ["Ta", 0.6157, 0.0974, 0.2098], ["O", 0.448, 0.8019, 0.3892], ["O", 0.0667, 0.8995, 0.9314], ["O", 0.1514, 0.8979, 0.2758], ["O", 0.4866, 0.2063, 0.4926], ["Ta", 0.7, 0.661, 0.589], ["O", 0.6002, 0.7289, 0.194], ["O", 0.611, 0.9836, 0.0866], ["O", 0.8518, 0.0609, 0.8082], ["Ta", 0.5966, 0.4077, 0.0377], ["Pr", 0.9051, 0.4586, 0.8982], ["Ta", 0.0994, 0.3066, 0.6413], ["O", 0.8255, 0.6896, 0.0635], ["O", 0.6594, 0.6243, 0.4162], ["Ta", 0.6252, 0.7886, 0.3465], ["O", 0.7204, 0.3002, 0.5591], ["Pr", 0.7896, 0.573, 0.2225], ["Ta", 0.9677, 0.8226, 0.3101], ["O", 0.1602, 0.466, 0.6483], ["Pr", 0.3294, 0.8197, 0.2048], ["O", 0.8509, 0.6145, 0.5571], ["Pr", 0.1213, 0.9651, 0.5197], ["Pr", 0.3618, 0.5739, 0.9989], ["O", 0.9796, 0.3289, 0.7578], ["O", 0.8264, 0.3693, 0.288], ["Ta", 0.8569, 0.9132, 0.7238], ["Pr", 0.3857, 0.1519, 0.7102], ["O", 0.0064, 0.3648, 0.5048], ["Pr", 0.8988, 0.2076, 0.4411], ["Pr", 0.6404, 0.7715, 0.9857], ["Pr", 0.366, 0.5262, 0.6491], ["O", 0.213, 0.435, 0.0773], ["O", 0.7799, 0.1524, 0.122], ["O", 0.6272, 0.9564, 0.3221], ["O", 0.9903, 0.2009, 0.24], ["Pr", 0.0456, 0.1214, 0.8725], ["O", 0.3411, 0.9954, 0.0922], ["O", 0.4696, 0.3519, 0.7056], ["Ta", 0.6345, 0.3386, 0.7017], ["O", 0.5641, 0.9307, 0.8683], ["O", 0.1958, 0.2193, 0.7639], ["O", 0.2972, 0.6168, 0.8185], ["O", 0.2529, 0.2569, 0.5277], ["Pr", 0.6703, 0.1109, 0.9175], ["O", 0.4399, 0.1283, 0.9189], ["O", 0.7719, 0.4061, 0.0596], ["O", 0.1526, 0.4769, 0.3125], ["O", 0.8258, 0.865, 0.9099], ["O", 0.9728, 0.0026, 0.3547], ["O", 0.3616, 0.601, 0.2283], ["O", 0.016, 0.884, 0.698], ["O", 0.4366, 0.378, 0.991], ["O", 0.968, 0.8927, 0.1455], ["O", 0.1266, 0.1033, 0.064], ["O", 0.5847, 0.5626, 0.9715], ["O", 0.263, 0.5967, 0.4706], ["O", 0.6401, 0.8239, 0.5199]]}, "structure_after_r2scan": {"lattice_angstrom": [[11.835, -0.048, 0.387], [-0.048, 10.629, 0.046], [0.387, 0.046, 11.396]], "sites_fractional": [["O", 0.4461, 0.9676, 0.5995], ["Pr", 0.6296, 0.0462, 0.5287], ["O", 0.0219, 0.1502, 0.5882], ["O", 0.1906, 0.6699, 0.1089], ["Ta", 0.9277, 0.7922, 0.9746], ["O", 0.0077, 0.6655, 0.8835], ["O", 0.6933, 0.3415, 0.8609], ["Ta", 0.1175, 0.5265, 0.1687], ["O", 0.2299, 0.8362, 0.6079], ["O", 0.4398, 0.7106, 0.62], ["O", 0.3523, 0.327, 0.3206], ["O", 0.6046, 0.154, 0.7248], ["O", 0.3044, 0.9407, 0.8396], ["O", 0.9455, 0.2722, 0.9927], ["Pr", 0.0639, 0.5834, 0.48], ["Pr", 0.6102, 0.3846, 0.4], ["O", 0.9767, 0.4783, 0.1085], ["O", 0.4677, 0.1249, 0.2634], ["Ta", 0.3544, 0.1645, 0.4034], ["O", 0.8131, 0.7906, 0.3429], ["O", 0.8169, 0.018, 0.5786], ["O", 0.5985, 0.2224, 0.0858], ["Ta", 0.3778, 0.8299, 0.5304], ["Ta", 0.3305, 0.5148, 0.3553], ["Pr", 0.1686, 0.7851, 0.8031], ["O", 0.3153, 0.9752, 0.4107], ["O", 0.6816, 0.1785, 0.3576], ["O", 0.6508, 0.5241, 0.6688], ["O", 0.775, 0.7801, 0.7013], ["O", 0.0274, 0.8014, 0.4557], ["O", 0.2125, 0.1417, 0.2887], ["O", 0.4246, 0.7819, 0.0321], ["Ta", 0.0944, 0.0805, 0.2134], ["Pr", 0.3393, 0.2188, 0.1072], ["O", 0.0046, 0.6424, 0.2842], ["Ta", 0.8741, 0.291, 0.148], ["O", 0.4428, 0.4923, 0.4626], ["O", 0.5922, 0.4546, 0.208], ["Ta", 0.4097, 0.9488, 0.9532], ["Ta", 0.6258, 0.097, 0.2152], ["O", 0.4667, 0.7859, 0.3778], ["O", 0.0454, 0.9117, 0.9302], ["O", 0.1243, 0.9013, 0.2346], ["O", 0.4731, 0.2003, 0.4995], ["Ta", 0.7276, 0.6592, 0.5851], ["O", 0.6483, 0.7181, 0.2011], ["O", 0.6255, 0.974, 0.0962], ["O", 0.8546, 0.0878, 0.8076], ["Ta", 0.601, 0.4099, 0.0533], ["Pr", 0.9028, 0.4681, 0.9044], ["Ta", 0.1045, 0.3019, 0.6262], ["O", 0.8142, 0.6521, 0.0091], ["O", 0.6785, 0.6038, 0.4207], ["Ta", 0.6289, 0.7759, 0.3558], ["O", 0.7157, 0.3012, 0.5653], ["Pr", 0.8136, 0.5896, 0.2144], ["Ta", 0.9654, 0.8288, 0.3099], ["O", 0.198, 0.4532, 0.5882], ["Pr", 0.3165, 0.8175, 0.2265], ["O", 0.8692, 0.6027, 0.5526], ["Pr", 0.1196, 0.9831, 0.5094], ["Pr", 0.3604, 0.5704, 0.0025], ["O", 0.012, 0.3521, 0.7574], ["O", 0.8196, 0.3795, 0.2937], ["Ta", 0.8591, 0.9388, 0.7156], ["Pr", 0.3832, 0.1424, 0.7212], ["O", 0.0076, 0.3721, 0.5079], ["Pr", 0.8865, 0.2192, 0.4487], ["Pr", 0.6388, 0.7674, 0.9981], ["Pr", 0.3656, 0.5186, 0.6633], ["O", 0.2152, 0.415, 0.0885], ["O", 0.7889, 0.144, 0.148], ["O", 0.6355, 0.9529, 0.3279], ["O", 0.9938, 0.2273, 0.2407], ["Pr", 0.0445, 0.133, 0.8746], ["O", 0.3406, 0.9932, 0.104], ["O", 0.4738, 0.352, 0.7212], ["Ta", 0.6328, 0.3343, 0.7124], ["O", 0.5582, 0.925, 0.878], ["O", 0.1957, 0.2104, 0.751], ["O", 0.2825, 0.6133, 0.828], ["O", 0.2406, 0.1926, 0.5255], ["Pr", 0.6726, 0.1028, 0.9193], ["O", 0.4321, 0.1287, 0.9243], ["O", 0.771, 0.4076, 0.0672], ["O", 0.168, 0.4794, 0.3203], ["O", 0.8105, 0.88, 0.9033], ["O", 0.97, 0.0157, 0.343], ["O", 0.3832, 0.5923, 0.2202], ["O", 0.0114, 0.9071, 0.6939], ["O", 0.4461, 0.3767, 0.0211], ["O", 0.9301, 0.8159, 0.1377], ["O", 0.1386, 0.1252, 0.0603], ["O", 0.5757, 0.5635, 0.9726], ["O", 0.2701, 0.667, 0.4291], ["O", 0.6525, 0.8136, 0.5236]]}, "run_times": ["r²SCAN and HSE06 on the channel's crystal in our DFT code (4 atoms): 11 s on 16 vCPUs (Intel Xeon).", "melt, quench and vibrations of the glass with PET-MAD, 6 runs (96 atoms): 1,605 to 1,787 s each on 4 vCPUs (AMD EPYC).", "r²SCAN relaxation of the glass in our DFT code, 6 runs (96 atoms): 270 to 1,523 s each on 16 vCPUs (Intel Xeon).", "levels of the glass in our DFT code, once with HSE06 and twice with dielectric-dependent PBE0, 6 runs (96 atoms): 278 to 512 s each on 16 vCPUs (Intel Xeon).", "melt and quench of the insulator on the channel with PET-MAD, 10 runs (279 atoms): 1,014 to 1,425 s each on 16 vCPUs (AMD EPYC).", "r²SCAN relaxation of the stack in our DFT code, 10 runs (369 atoms): 547 to 2,892 s each on 16 vCPUs (Intel Xeon)."]}